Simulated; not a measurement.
{"material": "amorphous SiO₂/largely crystalline HfO₂ with an oxide layer of 75% Mg and 25% Pr", "family": "dipole layers between amorphous silica and largely crystalline hafnia", "design": {"dopant": "Mg", "codopant": "Pr", "share": 25}, "added_cations_1e14_per_cm2": {"Mg": 5.44, "Pr": 1.81}, "method": "Learned potentials made this structure. NEP89 quenched the two films, and PET-MAD relaxed them, and then, with every mass set to 25 u, melted the middle of the stack at 5000 K, held it at 3200 K for 4.5 ps, cooled it to 1400 K in 9 ps and then to 100 K, and relaxed it. r²SCAN in our DFT code at 500 eV (PAW, Γ point, dipole correction) then relaxed it for up to 12 steps, towards 0.12 eV/Å. Atoms tagged 0 stayed where the potentials put them, and those tagged 2 moved as one body. The undoped stacks' and crystalline oxides' values were calculated beforehand in our DFT code, with the same PAW files. A threshold shift is the vacuum step of a blank, which is the same stack with a layer of HfO₂, less this stack's. The learned potential is poor for open 4f shells, so it melted La in place of Pr, and only the DFT relaxation tells the two apart. There Pr is trivalent, with its 4f electrons held in the core, so their levels are left out of the gap.", "check_against_measurements": "This method missed its check: for six elements, differences between mean shifts were 0.32 V off, where 0.25 was allowed and predicting no change gives 0.44. That supports a large change's direction, and not its size. The other quantities are unchecked. No measured shift was compared for Pr.", "limits": "There is no silicon channel, gate metal or fixed charge, and the layer was put at the interface by hand. The potentials have no explicit long-range electrostatics. PET-MAD's energies favour large dipoles more than r²SCAN's do, so it probably exaggerates differences between layers. The slab's free faces can set its gap. The melt's height is fixed by an assumed volume for each oxide, which the added thickness mostly repeats.", "note": "This is one small glass. Its step scatters from glass to glass by 0.6 to 1.2 V, depending on the layer, so only the mean of many is a prediction. A state's shares are as our DFT code divides it among the atoms, and another division would give other shares.", "caution": "Some of these results are doubtful; see the notes after them.", "zero_of_the_shifts": "The blank only adds HfO₂ to HfO₂, which should shift nothing, yet its vacuum step lies 0.26 ± 0.05 V from that of the stack with no layer, for an unknown cause. So the zero of these shifts is unsure by about that much, and those from the blank were mostly more negative than the measured ones.", "threshold_shift_of_all_cells_V": {"mean": -0.412, "standard_error": 0.072, "cells": 128, "mean_from_the_stack_with_no_layer": -0.147}, "r2SCAN": {"vacuum_step_hafnia_less_silica_eV": -0.265, "slab_gap_eV": 3.628, "highest_filled_state_shares": {"O": 0.94, "Si": 0.03, "Hf": 0.0, "Mg": 0.03, "Pr": 0.0}, "lowest_empty_state_shares": {"O": 0.59, "Si": 0.36, "Hf": 0.0, "Mg": 0.02, "Pr": 0.03}, "threshold_shift_V": -0.701, "largest_force_left_eV_per_angstrom": 1.072, "dopants": {"Mg": {"effective_coordination_number": 3.84, "oxygen_bond_angstrom": 1.995, "share_of_its_oxygens_on_Si": 0.54, "share_of_its_oxygens_on_Hf": 0.62}, "Pr": {"effective_coordination_number": 4.6, "oxygen_bond_angstrom": 2.409, "share_of_its_oxygens_on_Si": 0.73, "share_of_its_oxygens_on_Hf": 0.45}}, "Si_O_Si_bridges": 39, "oxygens_on_one_Si": 19, "O_O_bonds": 0}, "HSE06_on_that_structure": {"vacuum_step_hafnia_less_silica_eV": -0.341, "slab_gap_eV": 4.677}, "structure_from_the_learned_potentials": {"cell_angstrom": [10.5, 10.5, 28.0], "elements": "O Si Si Si O O O Si O O O O O O O Si O O Si Si O O Si O O Si O O Si O Si O Si O Si O O O Si O O O O O Si Si O O O Si O O O O Si O O Si O O O O O Si O Si O Si Si Si O O O O Hf O O O Hf Hf O Hf O Hf Hf O O Hf O O O O Hf O O O O Hf Hf O O O Hf O O Hf O O O O Hf O Hf Hf O O Hf Hf Hf O O O O O O O O O Hf O O Hf Hf Hf Hf O O O O Hf O O O O O O Mg Mg Pr O O O Mg O Mg Mg Mg Pr O O O", "tags": "00010101100101010011101101110001011110000001000010010101011110101100010112121211111222221212111212222222112122211212121121221211112122121122211111111111111111111", "positions_angstrom": [[7.743, 0.365, 5.345], [9.655, 6.299, 7.964], [7.18, 1.645, 6.22], [8.376, 6.772, 10.732], [1.966, 5.513, 5.547], [2.734, 3.839, 9.509], [10.245, 7.582, 7.178], [2.408, 9.28, 10.129], [1.444, 0.028, 10.646], [6.762, 8.245, 5.15], [7.498, 1.3, 7.798], [9.481, 10.354, 9.517], [8.402, 5.485, 7.313], [6.655, 1.796, 14.068], [0.429, 5.288, 7.885], [6.876, 0.153, 13.81], [3.124, 0.401, 6.571], [3.268, 7.054, 7.309], [1.399, 9.499, 15.544], [5.475, 5.858, 10.785], [1.356, 9.692, 17.18], [9.973, 4.476, 5.593], [0.193, 2.109, 14.836], [1.807, 5.73, 16.3], [5.882, 6.712, 7.138], [9.924, 5.47, 13.077], [4.611, 6.388, 9.5], [7.05, 10.385, 9.949], [1.796, 0.036, 7.441], [5.55, 1.588, 6.02], [4.544, 6.226, 7.896], [9.451, 10.087, 11.998], [3.195, 3.532, 7.988], [9.515, 6.404, 9.58], [9.58, 2.701, 11.956], [9.273, 2.138, 15.693], [10.22, 4.23, 11.988], [1.057, 1.199, 8.336], [6.973, 10.341, 8.347], [4.412, 6.795, 5.011], [4.245, 4.676, 7.513], [9.366, 8.758, 5.159], [4.045, 2.17, 8.096], [5.073, 6.713, 12.091], [7.913, 9.271, 5.739], [8.308, 4.665, 5.916], [7.144, 5.593, 5.112], [2.264, 9.379, 8.487], [10.111, 1.909, 13.282], [2.872, 6.86, 5.731], [5.365, 10.351, 7.989], [3.876, 9.503, 10.639], [7.734, 9.245, 7.388], [5.384, 10.269, 14.417], [6.051, 6.814, 5.526], [10.274, 2.122, 10.588], [7.751, 3.126, 5.89], [8.474, 9.852, 10.794], [0.306, 8.543, 14.854], [1.802, 7.808, 10.516], [0.86, 2.23, 17.267], [1.903, 3.441, 6.976], [7.048, 5.923, 10.416], [0.908, 4.65, 6.453], [0.892, 6.147, 13.067], [5.073, 6.208, 13.678], [0.64, 10.018, 6.47], [0.274, 8.526, 5.979], [4.538, 0.976, 7.138], [0.291, 0.79, 9.787], [1.712, 7.989, 5.341], [6.948, 10.076, 12.343], [3.511, 5.791, 14.007], [2.231, 5.829, 21.168], [10.102, 2.295, 18.728], [10.204, 2.334, 20.961], [6.5, 9.773, 16.894], [2.232, 9.329, 21.171], [5.96, 2.275, 18.705], [5.106, 5.908, 18.151], [4.314, 3.037, 14.018], [1.287, 5.674, 18.252], [5.125, 4.298, 11.057], [3.697, 9.328, 22.568], [6.362, 0.585, 21.466], [7.477, 2.336, 21.169], [4.949, 5.834, 20.984], [6.362, 7.583, 21.467], [3.268, 5.236, 18.68], [4.992, 0.582, 22.941], [4.763, 4.885, 16.461], [7.807, 4.085, 22.985], [7.953, 0.723, 16.716], [7.166, 5.819, 17.413], [1.112, 7.504, 19.195], [7.474, 9.334, 21.171], [1.264, 3.301, 14.79], [3.697, 2.328, 22.568], [8.954, 2.333, 22.549], [10.246, 7.583, 22.916], [7.806, 0.586, 22.984], [10.202, 5.832, 20.961], [3.696, 5.828, 22.566], [4.949, 9.334, 20.985], [9.35, 0.284, 18.053], [2.455, 1.095, 17.598], [2.549, 7.578, 22.985], [0.926, 0.529, 14.969], [2.549, 4.078, 22.984], [4.992, 7.58, 22.941], [1.117, 0.578, 21.449], [9.053, 8.044, 18.446], [4.814, 8.833, 15.899], [1.117, 4.078, 21.446], [5.477, 7.418, 14.654], [2.549, 0.578, 22.989], [6.051, 3.129, 12.604], [8.954, 5.832, 22.549], [3.035, 4.276, 15.363], [3.918, 1.901, 18.694], [10.247, 4.08, 22.917], [8.138, 2.503, 18.153], [10.244, 0.583, 22.917], [4.992, 4.082, 22.942], [6.502, 7.349, 19.388], [4.95, 2.335, 20.985], [6.404, 0.504, 19.367], [9.203, 5.053, 14.421], [0.056, 9.259, 18.787], [4.639, 7.824, 17.61], [2.232, 2.327, 21.17], [8.328, 6.322, 18.918], [1.116, 7.579, 21.446], [8.953, 9.332, 22.549], [4.774, 1.589, 15.31], [7.476, 5.834, 21.169], [2.78, 8.696, 15.146], [1.182, 3.852, 19.351], [7.807, 7.583, 22.983], [6.362, 4.084, 21.467], [10.202, 9.333, 20.961], [3.28, 2.52, 16.328], [9.787, 5.158, 18.129], [6.015, 4.175, 19.318], [1.06, 0.66, 19.331], [3.819, 0.114, 16.451], [1.763, 6.982, 14.611], [5.947, 9.134, 18.75], [1.48, 5.74, 10.715], [6.157, 4.958, 13.706], [8.08, 8.3, 10.532], [8.138, 10.304, 14.787], [4.107, 2.758, 10.348], [8.984, 6.475, 12.173], [9.84, 9.931, 13.795], [5.418, 10.353, 11.189], [3.203, 3.483, 19.514], [7.639, 4.293, 15.809], [7.97, 2.886, 11.948], [6.214, 2.076, 16.653], [5.106, 1.738, 11.539]]}, "structure_after_r2SCAN": {"cell_angstrom": [10.5, 10.5, 28.0], "elements": "O Si Si Si O O O Si O O O O O O O Si O O Si Si O O Si O O Si O O Si O Si O Si O Si O O O Si O O O O O Si Si O O O Si O O O O Si O O Si O O O O O Si O Si O Si Si Si O O O O Hf O O O Hf Hf O Hf O Hf Hf O O Hf O O O O Hf O O O O Hf Hf O O O Hf O O Hf O O O O Hf O Hf Hf O O Hf Hf Hf O O O O O O O O O Hf O O Hf Hf Hf Hf O O O O Hf O O O O O O Mg Mg Pr O O O Mg O Mg Mg Mg Pr O O O", "tags": "00010101100101010011101101110001011110000001000010010101011110101100010112121211111222221212111212222222112122211212121121221211112122121122211111111111111111111", "positions_angstrom": [[7.743, 0.365, 5.345], [9.655, 6.299, 7.964], [7.18, 1.645, 6.22], [8.425, 6.7, 10.755], [1.966, 5.513, 5.547], [2.754, 3.841, 9.517], [10.245, 7.582, 7.178], [2.49, 9.255, 10.125], [1.544, 0.028, 10.64], [6.762, 8.245, 5.15], [7.498, 1.3, 7.798], [9.508, 10.36, 9.663], [8.402, 5.485, 7.313], [6.999, 1.765, 13.983], [0.429, 5.288, 7.885], [7.291, 0.144, 13.723], [3.124, 0.401, 6.571], [3.268, 7.054, 7.309], [1.8, 9.345, 15.402], [5.593, 5.768, 10.731], [1.799, 9.573, 17.028], [9.973, 4.476, 5.593], [0.511, 1.892, 14.648], [2.175, 5.5, 16.22], [5.882, 6.712, 7.138], [10.128, 5.427, 13.041], [4.694, 6.353, 9.495], [7.088, 10.262, 9.91], [1.796, 0.036, 7.441], [5.55, 1.588, 6.02], [4.544, 6.226, 7.896], [9.686, 9.524, 11.976], [3.195, 3.532, 7.988], [9.574, 6.429, 9.577], [9.77, 2.698, 11.873], [9.658, 1.943, 15.586], [10.411, 4.214, 11.92], [1.057, 1.199, 8.336], [6.973, 10.341, 8.347], [4.412, 6.795, 5.011], [4.245, 4.676, 7.513], [9.366, 8.758, 5.159], [4.045, 2.17, 8.096], [5.306, 6.649, 12.046], [7.913, 9.271, 5.739], [8.308, 4.665, 5.916], [7.144, 5.593, 5.112], [2.264, 9.379, 8.487], [10.34, 1.842, 13.128], [2.872, 6.86, 5.731], [5.365, 10.351, 7.989], [3.966, 9.494, 10.612], [7.734, 9.245, 7.388], [5.808, 10.154, 14.251], [6.051, 6.814, 5.526], [10.433, 2.155, 10.5], [7.751, 3.126, 5.89], [8.532, 9.711, 10.925], [0.698, 8.303, 14.869], [1.914, 7.786, 10.48], [1.275, 2.047, 17.134], [1.903, 3.441, 6.976], [7.172, 5.761, 10.359], [0.908, 4.65, 6.453], [1.104, 6.091, 12.973], [5.374, 6.083, 13.606], [0.64, 10.018, 6.47], [0.274, 8.526, 5.979], [4.538, 0.976, 7.138], [0.36, 0.755, 9.8], [1.712, 7.989, 5.341], [7.356, 10.246, 12.175], [3.833, 5.641, 13.971], [2.796, 5.65, 21.03], [10.566, 2.341, 18.587], [10.769, 2.155, 20.823], [6.928, 9.593, 16.754], [2.797, 9.151, 21.032], [6.447, 2.091, 18.611], [5.632, 5.737, 17.96], [4.617, 2.872, 13.92], [1.8, 5.494, 18.19], [5.198, 4.222, 11.012], [4.262, 9.15, 22.43], [6.927, 0.407, 21.328], [8.042, 2.158, 21.03], [5.514, 5.656, 20.846], [6.927, 7.404, 21.328], [3.779, 5.108, 18.504], [5.557, 0.404, 22.802], [5.324, 4.685, 16.294], [8.373, 3.907, 22.847], [8.416, 0.561, 16.671], [7.701, 5.594, 17.274], [1.677, 7.342, 19.067], [8.039, 9.156, 21.033], [1.636, 3.054, 14.61], [4.262, 2.149, 22.43], [9.519, 2.155, 22.411], [10.811, 7.405, 22.777], [8.371, 0.408, 22.846], [10.768, 5.654, 20.823], [4.261, 5.65, 22.428], [5.514, 9.155, 20.847], [9.81, 0.076, 17.969], [2.877, 0.946, 17.537], [3.114, 7.399, 22.846], [1.22, 0.305, 14.743], [3.114, 3.9, 22.846], [5.558, 7.401, 22.803], [1.682, 0.4, 21.311], [9.662, 7.717, 18.303], [5.244, 8.708, 15.784], [1.682, 3.9, 21.308], [5.868, 7.264, 14.567], [3.114, 0.399, 22.851], [6.248, 3.027, 12.461], [9.519, 5.654, 22.41], [3.332, 4.046, 15.223], [4.417, 1.723, 18.575], [10.813, 3.902, 22.779], [8.571, 2.315, 18.024], [10.81, 0.404, 22.778], [5.558, 3.903, 22.804], [7.052, 7.16, 19.235], [5.515, 2.157, 20.847], [6.942, 0.309, 19.223], [9.487, 4.952, 14.389], [0.547, 9.097, 18.656], [5.12, 7.651, 17.465], [2.797, 2.148, 21.032], [8.825, 6.059, 18.798], [1.682, 7.401, 21.308], [9.518, 9.154, 22.41], [5.156, 1.451, 15.237], [8.041, 5.655, 21.031], [3.183, 8.561, 14.984], [1.81, 3.654, 19.227], [8.372, 7.404, 22.845], [6.927, 3.906, 21.329], [10.767, 9.154, 20.823], [3.704, 2.413, 16.282], [10.274, 4.674, 18.222], [6.498, 4.012, 19.177], [1.609, 0.48, 19.207], [4.221, -0.024, 16.32], [2.125, 6.809, 14.521], [6.423, 8.947, 18.622], [1.469, 5.696, 10.586], [6.435, 4.82, 13.56], [7.972, 8.194, 10.609], [8.522, 10.196, 14.662], [4.093, 2.687, 10.38], [9.108, 6.375, 12.159], [10.14, 9.498, 13.744], [5.554, 10.269, 11.182], [3.809, 3.358, 19.382], [7.819, 4.06, 15.619], [8.166, 2.852, 11.835], [6.626, 1.877, 16.557], [5.24, 1.657, 11.448]]}, "notes_on_the_results": {"known_limit": "Where our DFT code holds a lanthanide's 4f shell in the core, it uses pslibrary's PAW files with an added f projector. That projector was set by agreement with VASP, so a repeat in VASP isn't wholly independent. "}, "run_times": ["melt and quench of 2 cells with the learned potential PET-MAD, 64 runs (161 atoms): 2,188 to 4,863 s each on 4 vCPUs (AMD EPYC, Intel Xeon).", "r²SCAN relaxation in our DFT code, 128 runs (161 atoms): 121 to 919 s each on 16 vCPUs (AMD EPYC, Intel Xeon).", "HSE06 single point in our DFT code, 4 runs (161 atoms): 596 to 662 s each on 16 vCPUs (AMD EPYC)."]}